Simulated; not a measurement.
{"formula": "K2CuGa3Se6", "space_group": "C2/c", "property": "formation and cohesive energy", "units": {"formation energy": "eV per atom", "cohesive energy": "eV per atom"}, "notes": ["The measured volume is a single paper's, mostly at room temperature, and other papers' can differ from it by 1 or 2%.", "These energies are for 0 K, without zero-point motion, and without spin–orbit coupling unless their method names it.", "The starting structure is a measured one from the Crystallography Open Database, with 48 atoms in the primitive cell.", "A method without structure_from relaxed the crystal itself. Its time sums all of its runs on this crystal, with any search of magnetic orders. A method with structure_from starts from that ground state, whose runs its time leaves out, and so does one with relaxed_again_from, which then relaxes the crystal by its own method. Runs on elements and free atoms, which many crystals share, are mostly left out too. Machines differ, so like runs' times can differ severalfold. K-points are counted before symmetry."], "calculated": {"the local density approximation": [{"method": "LDA", "program": "our DFT code", "notes": ["Its PAW files were made for PBE, and in tests two programs' LDA formation energies typically differed by 0.01 eV per atom, and by 0.02 in oxides."], "values": {"formation energy": -0.794}, "volume_above_measured_percent": -5.9, "vCPU_hours": 0.63, "longest_run": "Our DFT code, LDA single point (48 atoms, 48 k-points): 40 s on 16 vCPUs (Intel Xeon)"}], "GGAs": [{"method": "AM05", "program": "VASP 6.6.1", "values": {"formation energy": -0.791}, "volume_above_measured_percent": 0.9}, {"method": "BLYP", "program": "our DFT code", "values": {"formation energy": -0.846}, "volume_above_measured_percent": 11.3, "vCPU_hours": 1.4, "longest_run": "Our DFT code, BLYP single point with band energies (48 atoms, 18 k-points, bands at 51 k-points): 63 s on 16 vCPUs (AMD EPYC)"}, {"method": "PBE", "program": "VASP 6.6.1", "values": {"formation energy": -0.809}, "volume_above_measured_percent": 4.7}, {"method": "PBE", "program": "our DFT code", "values": {"formation energy": -0.811}, "volume_above_measured_percent": 4.6, "vCPU_hours": 0.6, "longest_run": "Our DFT code, PBE single point with band energies (48 atoms, 9 k-points, bands at 40 k-points): 40 s on 16 vCPUs (AMD EPYC)"}, {"method": "PBEsol", "program": "our DFT code", "values": {"formation energy": -0.788}, "volume_above_measured_percent": -1.3, "vCPU_hours": 0.87, "longest_run": "Our DFT code, PBEsol single point with band energies (48 atoms, 9 k-points, bands at 32 k-points): 43 s on 16 vCPUs (Intel Xeon)"}, {"method": "PBEsol", "program": "VASP 6.6.1", "values": {"formation energy": -0.785}, "volume_above_measured_percent": -1.0}, {"method": "revPBE", "program": "our DFT code", "values": {"formation energy": -0.784}, "volume_above_measured_percent": 9.2, "vCPU_hours": 0.72, "longest_run": "Our DFT code, revPBE single point with band energies (48 atoms, 9 k-points, bands at 40 k-points): 60 s on 16 vCPUs (Intel Xeon)"}, {"method": "RPBE", "program": "our DFT code", "values": {"formation energy": -0.779}, "volume_above_measured_percent": 10.5, "vCPU_hours": 1.3, "longest_run": "Our DFT code, RPBE single point with band energies (48 atoms, 18 k-points, bands at 51 k-points): 77 s on 16 vCPUs (Intel Xeon)"}], "GGAs with dispersion forces": [{"method": "BEEF-vdW", "program": "VASP 6.6.1", "values": {"formation energy": -0.823}, "volume_above_measured_percent": 6.8}, {"method": "optB86b-vdW", "program": "VASP 6.6.1", "values": {"formation energy": -0.805}, "volume_above_measured_percent": 0.5}, {"method": "optB88-vdW", "program": "VASP 6.6.1", "values": {"formation energy": -0.832}, "volume_above_measured_percent": 1.9}, {"method": "PBE+D3", "program": "our DFT code", "values": {"formation energy": -0.795}, "volume_above_measured_percent": -0.9, "vCPU_hours": 0.83, "longest_run": "Our DFT code, PBE+D3 single point with band energies (48 atoms, 9 k-points, bands at 32 k-points): 49 s on 16 vCPUs (AMD EPYC)"}, {"method": "rev-vdW-DF2", "program": "VASP 6.6.1", "values": {"formation energy": -0.799}, "volume_above_measured_percent": 1.0}, {"method": "revPBE+D3", "program": "our DFT code", "values": {"formation energy": -0.778}, "volume_above_measured_percent": -1.8, "vCPU_hours": 0.87, "longest_run": "Our DFT code, revPBE+D3 single point (48 atoms, 36 k-points): 39 s on 16 vCPUs (AMD EPYC)"}, {"method": "rVV10", "program": "VASP 6.6.1", "values": {"formation energy": -0.785}, "volume_above_measured_percent": 3.4}, {"method": "vdW-DF-cx", "program": "VASP 6.6.1", "values": {"formation energy": -0.787}, "volume_above_measured_percent": -0.2}, {"method": "vdW-DF2", "program": "VASP 6.6.1", "values": {"formation energy": -0.831}, "volume_above_measured_percent": 11.0}, {"method": "vdW-DF3-opt2", "program": "VASP 6.6.1", "values": {"formation energy": -0.794}, "volume_above_measured_percent": 0.1}], "meta-GGAs": [{"method": "LAK", "program": "VASP 6.6.1", "values": {"formation energy": -0.97}, "volume_above_measured_percent": 3.7}, {"method": "MS2", "program": "VASP 6.6.1", "values": {"formation energy": -0.828}, "volume_above_measured_percent": 0.5}, {"method": "revTPSS", "program": "VASP 6.6.1", "notes": ["In our tests this functional took one or more elements, which it isn't run on, to energies that seem too low by over 0.1 eV per atom. A compound could do the same."], "values": {"formation energy": -0.808}, "volume_above_measured_percent": 1.5}, {"method": "r²SCAN", "program": "our DFT code", "values": {"formation energy": -0.956, "cohesive energy": 3.4}, "volume_above_measured_percent": 0.6, "vCPU_hours": 0.77, "longest_run": "Our DFT code, r²SCAN single point with band energies (48 atoms, 9 k-points, bands at 40 k-points): 75 s on 16 vCPUs (AMD EPYC)"}, {"method": "r²SCAN", "program": "VASP 6.6.1", "values": {"formation energy": -0.955, "cohesive energy": 3.4}, "volume_above_measured_percent": 0.7}, {"method": "r²SCAN+D3", "program": "our DFT code", "values": {"formation energy": -0.954}, "volume_above_measured_percent": -1.8, "vCPU_hours": 0.63, "longest_run": "Our DFT code, r²SCAN+D3 single point with band energies (48 atoms, 9 k-points, bands at 32 k-points): 50 s on 16 vCPUs (AMD EPYC)"}, {"method": "r²SCAN+D4", "program": "our DFT code", "values": {"formation energy": -0.939}, "volume_above_measured_percent": -1.0, "vCPU_hours": 0.95, "longest_run": "Our DFT code, r²SCAN+D4 single point (48 atoms, 36 k-points): 77 s on 16 vCPUs (Intel Xeon)"}, {"method": "r²SCAN+rVV10", "program": "our DFT code", "values": {"formation energy": -0.945, "cohesive energy": 3.55}, "volume_above_measured_percent": -1.5, "vCPU_hours": 0.81, "longest_run": "Our DFT code, r²SCAN+rVV10 single point with band energies (48 atoms, 9 k-points, bands at 32 k-points): 61 s on 16 vCPUs (AMD EPYC)"}, {"method": "r²SCAN-L", "program": "VASP 6.6.1", "notes": ["In our tests this functional took one or more elements, which it isn't run on, to energies that seem too low by over 0.1 eV per atom. A compound could do the same."], "values": {"formation energy": -0.901}, "volume_above_measured_percent": 0.7}], "hybrid functionals": [{"method": "B3LYP", "program": "our DFT code", "values": {"formation energy": -0.978}, "volume_above_measured_percent": 7.2, "vCPU_hours": 3.4, "longest_run": "Our DFT code, B3LYP relaxation (48 atoms, 4 k-points, 6 steps): 1.8 min on 32 vCPUs (Intel Xeon)"}, {"method": "HSE06", "program": "our DFT code", "values": {"formation energy": -0.947}, "volume_above_measured_percent": 2.2, "vCPU_hours": 4.4, "longest_run": "Our DFT code, HSE06 relaxation (48 atoms, 4 k-points, 5 steps): 2.9 min on 32 vCPUs (Intel Xeon)"}, {"method": "HSE06+D3", "program": "our DFT code", "values": {"formation energy": -0.953}, "volume_above_measured_percent": -4.3, "vCPU_hours": 4.2, "longest_run": "Our DFT code, HSE06 single point with band energies (48 atoms, 9 k-points, bands at 2 k-points): 3.1 min on 32 vCPUs (Intel Xeon)"}, {"method": "HSEsol", "program": "our DFT code", "values": {"formation energy": -0.947}, "volume_above_measured_percent": -1.8, "vCPU_hours": 17, "longest_run": "Our DFT code, HSEsol relaxation (48 atoms, 4 k-points, 6 steps): 17 min on 32 vCPUs (AMD EPYC)"}, {"method": "PBE0", "program": "our DFT code", "values": {"formation energy": -0.961}, "volume_above_measured_percent": 2.0, "vCPU_hours": 3.9, "longest_run": "Our DFT code, PBE0 single point with band energies (48 atoms, 9 k-points, bands at 2 k-points): 1.7 min on 32 vCPUs (AMD EPYC)"}, {"method": "r²SCAN0", "program": "our DFT code", "values": {"formation energy": -1.055}, "volume_above_measured_percent": -0.2, "vCPU_hours": 3.5, "longest_run": "Our DFT code, r²SCAN relaxation (48 atoms, 36 k-points, 5 steps): 1.8 min on 16 vCPUs (Intel Xeon)"}, {"method": "r²SCANh", "program": "our DFT code", "values": {"formation energy": -0.998}, "volume_above_measured_percent": 0.3, "vCPU_hours": 3.7, "longest_run": "Our DFT code, r²SCAN single point (48 atoms, 36 k-points): 2.4 min on 16 vCPUs (Intel Xeon)"}]}, "without_a_value": [{"methods": ["r²SCAN in ABINIT"], "why": "It gave no result. Our own script stopped ABINIT's run of band energies, because its log had been silent for 30 minutes. But ABINIT logs only the first k-point of such a run, so it was probably still working. That is listed as an error, though the stop was ours."}, {"methods": ["SCAN in VASP"], "why": "It gave no result. It was stopped before it finished."}, {"methods": ["OFR2 in VASP"], "why": "Our set-up doesn't run it."}]}